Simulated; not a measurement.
{"formula": "Hf2V3Ge", "space_group": "P6_3/mmc", "property": "magnetic ground state among collinear orders", "method": {"name": "r²SCAN", "program": "dft", "known_error": "On metals of V to Ni other than oxides and halides in our tests, it told rightly whether a magnet has a net moment or is an antiferromagnet in 82 of 96, made strong magnets' net moments 14% too large on average, and gave moments to 13 of 22 that have no magnetic order. Its competing phases and elements may have used any of our builds. Put on one zero, their energies agreed within 0.13 meV per atom in nine of ten, but about one magnetic run in fifty ended in another state."}, "notes": ["The moments are spins alone, and a site's is that within a sphere whose radius is about 0.4 of its atom's shortest bond.", "The values with spin–orbit coupling rest on a further run, with no atom moved and the spins started along c. All the others leave it out.", "The polarisation is averaged over about 0.1 eV.", "Moments that are too large can reverse the polarisation's sign, as they do in iron.", "In our tests r²SCAN made most magnetic metals' net moments too large, a few by over half. A weak moment can be several times too large, and even a large one may not be real."], "caution": "Some of these results are doubtful; see the notes after them.", "structure": {"cell": {"a": 5.242, "c": 8.459}, "sites": [["Hf", "4f", "1/3", "2/3", 0.058], ["V", "6h", 0.8234, 0.6468, 0.25], ["Ge", "2a", 0, 0, 0]], "relaxed_in": "r²SCAN", "starting_structure": "a calculated one from the Materials Project"}, "values": {"magnetic_order": "ferrimagnetic", "kind_of_order_is_decided_in_this_method": true, "net_moment_μB_per_formula_unit": 1.02, "magnetisation_T": 0.12, "site_moments_μB": {"Hf": -0.04, "V": [1.14, 1.09, -1.33]}, "spin_polarisation_at_fermi_level_percent": 16, "with_spin_orbit": {"sizes_of_spin_moments_μB": {"V": {"from": 1.08, "to": 1.33}}, "net_spin_moment_μB_per_formula_unit": 1.01}, "without_it_on_the_same_k_points": {"sizes_of_spin_moments_μB": {"V": {"from": 1.09, "to": 1.33}}, "net_spin_moment_μB_per_formula_unit": 1.01}, "list_of_orders": [{"order": "the ground state's order (spins opposed in 2/3 of the V–V pairs at 2.46 Å, 2/3 at 2.78 Å, 1/3 at 4.52 Å, 2/3 at 4.54 Å and 2/3 at 5.15 Å)", "energy_meV_per_magnetic_atom": -52}, {"order": "spins opposed in 2/3 of the V–V pairs at 2.46 Å, 2/3 at 2.78 Å, 2/3 at 4.52 Å, 2/3 at 4.54 Å and none at 5.15 Å", "energy_meV_per_magnetic_atom": -50}, {"order": "spins opposed in 2/3 of the V–V pairs at 2.46 Å, 2/3 at 2.78 Å, 1/3 at 4.52 Å, 2/3 at 4.54 Å and all at 5.15 Å", "energy_meV_per_magnetic_atom": -45}, {"order": "spins opposed in 2/3 of the V–V pairs at 2.46 Å, 2/3 at 2.78 Å, 2/3 at 4.52 Å, 1/3 at 4.54 Å and 1/3 at 5.15 Å", "energy_meV_per_magnetic_atom": -38}, {"order": "parallel spins (0.3 μB on V)", "energy_meV_per_magnetic_atom": 0}]}, "ground_state": {"method": "r²SCAN", "program": "dft", "energy_above_hull_meV_per_atom": 41}, "notes_on_the_results": {"notes": ["By their coarse meshes of k-points, the list's energies can be several meV off.", "Spins are opposed in 2/3 of the V–V pairs at 2.46 Å and in 2/3 at 2.78 Å.", "This is the lowest state found from 22 collinear starts. The list's distances and energies, per V, are from rougher runs with fewer k-points, on one structure close to the final one. With the two compared states relaxed and with the full k-points, this state lies 38 meV per V below the state without moments. The list leaves out further states, from −0.2 up.", "In its magnetic order, a distortion strains the crystal by up to 0.4% and shifts atoms by up to 0.03 Å, which is averaged out in the structure that is given."]}}